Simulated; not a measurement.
{"formula": "Sc3SbO7", "space_group": "Cmcm", "property": "spin–orbit splittings at the band edges", "method": {"name": "r²SCAN with spin–orbit coupling", "program": "dft", "known_error": "In our tests on 11 semiconductors with no atom heavier than tellurium, r²SCAN's split-off energies were typically 5% under the measured ones (in Carrier and Wei, arXiv:cond-mat/0403409), while its gaps are usually too narrow, and its spin splittings have had only one test against measurement (Sakano et al., arXiv:1205.3005)."}, "notes": ["The bands, and so the gap, were made self-consistent with spin–orbit coupling, with no atom moved.", "The crystal has an inversion, which with time reversal keeps every level twofold, so no band's spins are split.", "Coordinates of k are in the reciprocal axes of the conventional cell.", "The remaining notes are on the crystal's structure and ground state.", "The gap in r²SCAN is typically 20 to 30% too narrow, by our tests."], "values": {"r²SCAN_gap_without_the_coupling_eV": 3.95, "r²SCAN_gap_with_the_coupling_eV": 3.95, "valence_top_at": "zone-boundary point k = (0, 1, 0)", "conduction_bottom_at": "zone-boundary point k = (0, 1, 0)", "valence_spin_splitting_meV": 0, "valence_spin_splitting_coefficient_α_eV_Å": 0, "conduction_spin_splitting_meV": 0, "conduction_spin_splitting_coefficient_α_eV_Å": 0}, "structure": {"cell": {"a": 7.085, "b": 9.989, "c": 7.111}, "sites": [["Sc", "4a", 0, 0, 0], ["Sc", "8g", 0.2328, 0.2635, 0.25], ["Sb", "4b", 0, 0.5, 0], ["O", "4c", 0, 0.1424, 0.25], ["O", "4c", 0, 0.419, 0.25], ["O", "4c", 0, 0.8712, 0.25], ["O", "16h", 0.2047, 0.3725, 0.5353]], "relaxed_in": "r²SCAN", "starting_structure": "a guess, made by putting other elements into another crystal's structure, and relaxing or resizing it with learned potentials"}, "ground_state": {"method": "r²SCAN", "program": "dft", "energy_above_hull_meV_per_atom": 59, "magnetic_order": "none"}, "notes_on_the_results": {"notes": ["Without the coupling, neither edge is a threefold level that lies clear of the other bands, so no split-off energy is given."]}, "run_times": {"this_property": ["r²SCAN+SOC single point with band energies (22 atoms, 48 k-points, with a search for the band edges over many further k-points): 14 s on 16 vCPUs (AMD EPYC)."]}}